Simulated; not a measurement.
{"formula": "Ba3Ag2Te4", "space_group": "C2/m", "property": "relaxed structure and formation energy", "method": {"name": "r²SCAN+rVV10", "program": "dft", "known_error": "On compounds with a large volume per atom in our tests, it missed measured formation enthalpies by 0.06 eV per atom and volumes by 1.7% on average. Its competing phases and elements may have used any of our builds. Put on one zero, their energies agreed within 0.13 meV per atom in nine of ten, but about one magnetic run in fifty ended in another state."}, "notes": ["A learned potential took the relaxation's first steps, and DFT finished it. No distortion of lower symmetry was looked for, except any that an order of spins or orbitals brings, so the crystal may be unstable against one.", "The values with spin–orbit coupling rest on a further run, with no atom moved. All the others leave it out.", "The hull is built from a list of measured and predicted phases of these elements, in the same method. Most of those were relaxed by a learned potential and then loosely by DFT, which in a few left the potential's cell as it was.", "In our tests the cohesive energies of 22 transition metals missed by 0.4 eV per atom on average, and a compound carries its elements' errors in proportion.", "A label such as Ba1 counts that element's sites, in the structure's order.", "The formation energy is relative to fcc Ag, bcc Ba and trigonal Te.", "Our list of phases has no other structure of this formula, so none was compared.", "r²SCAN+rVV10 puts Cu's and Ag's filled d levels too high, so such a compound's gap is typically 0.6 to 1.1 eV too narrow, and can close.", "With spin–orbit coupling a gap in r²SCAN+rVV10 is usually too narrow, so it needn't be nearer the real one than the gap without."], "structure": {"cell": {"a": 15.866, "b": 4.638, "c": 10.136, "beta": 123.75}, "sites": [["Ag", "4i", 0.3076, 0, 0.6138], ["Ba", "2a", 0, 0, 0], ["Ba", "4i", 0.3663, 0, 0.2836], ["Te", "4i", 0.0848, 0, 0.4021], ["Te", "4i", 0.3202, 0, 0.9065]], "relaxed_in": "r²SCAN+rVV10", "before_relaxation": {"source": "a calculated one from the Alexandria database", "space_group": "C2/m", "cell": {"a": 16.085, "b": 4.701, "c": 10.242, "beta": 123.54}, "sites": [["Ag", "4i", 0.3093, 0, 0.6165], ["Ba", "2a", 0, 0, 0], ["Ba", "4i", 0.3626, 0, 0.2822], ["Te", "4i", 0.0862, 0, 0.4043], ["Te", "4i", 0.3214, 0, 0.9084]]}}, "values": {"formation_energy_eV_per_atom": -1.417, "energy_above_hull_meV_per_atom": 32, "cohesive_energy_eV_per_atom": 3.98, "band_gap_eV": 1.65, "gap_is_direct": false, "least_direct_gap_eV": 1.87, "density_g_per_cm3": 6.09, "volume_Å3_per_atom": 34.45, "magnetic_order": "none", "formation_energy_with_spin_orbit_eV_per_atom": -1.41, "band_gap_with_spin_orbit_eV": 1.43, "least_direct_gap_with_spin_orbit_eV": 1.75, "dimensions_of_bonding": 3, "is_polar": false, "nearest_neighbours_Å": {"Ag–Te": 2.86, "Ba–Te": 3.38}, "neighbours": {"Ag": "4 Te (1 at 2.86, 2 at 2.94 and 1 at 2.95 Å) and 2 Ag at 3.06 Å [AgTe₄ tetrahedron, angles 97 to 117°]", "Ba1": "6 Te (4 at 3.38 and 2 at 3.51 Å) [BaTe₆ octahedron, angles 87 to 93°]", "Ba2": "7 Te at 3.39 to 3.77 Å", "Te1": "3 Ag (2 at 2.94 and 1 at 2.95 Å) and 5 Ba (1 at 3.51, 2 at 3.66 and 2 at 3.77 Å)", "Te2": "1 Ag at 2.86 Å and 5 Ba (2 at 3.38, 2 at 3.39 and 1 at 3.47 Å)"}, "shortest_distances_of_other_pairs_Å": {"Ag–Ba": 3.94}, "lowest_mixture_of_other_formulas": [{"formula": "BaAg2Te2", "space_group": "Pnma", "share_of_atoms": 0.556, "formation_energy_eV_per_atom": -0.917, "structure_is_from": "the Materials Project"}, {"formula": "BaTe", "space_group": "Fm-3m", "share_of_atoms": 0.444, "formation_energy_eV_per_atom": -2.114, "structure_is_from": "the Materials Project"}], "energy_above_that_mixture_meV_per_atom": 32}, "notes_on_the_results": {"notes": ["Through its 4 Te, Ag shares edges with 2 Ag and 6 Ba, and corners with 2 Ag (Ag–Te–Ag 104°) and 8 Ba. Through its 6 Te, Ba1 shares edges with 4 Ag and 8 Ba, and corners with 2 Ag and 8 Ba (Ba–Te–Ba 140 to 164°). Through its 7 Te, Ba2 shares faces with 3 Ba, edges with 4 Ag and 7 Ba, and corners with 7 Ag and 4 Ba.", "The relaxed crystal is itself among the listed phases, one from Alexandria.", "No moments survive from a start with parallel spins.", "The band gap is indirect, from Γ to the zone-boundary point k = (1, 0, 0). The least direct gap lies at the zone-boundary point k = (1, 0, 0). Here k is in the reciprocal axes of the conventional cell."]}, "run_times": {"relaxation_and_ground_state": ["The learned potential PET-MAD, first guess at the structure, which DFT may not use (9 atoms): 15 s on 4 vCPUs (AMD EPYC).", "r²SCAN+rVV10 single point, 3 runs (9 atoms): from 12 s (24 k-points) to 30 s (36 k-points, spin-polarised) on 4 vCPUs (AMD EPYC), summing to 67 s.", "r²SCAN+rVV10 relaxation (9 atoms, 36 k-points, 6 steps): 6 s on 16 vCPUs (AMD EPYC).", "r²SCAN+rVV10 single point with band energies (9 atoms, 36 k-points, bands at 86 k-points): 12 s on 16 vCPUs (AMD EPYC).", "r²SCAN+rVV10 single point with band energies (9 atoms, 36 k-points, bands at 27 k-points): 21 s on 4 vCPUs (AMD EPYC).", "r²SCAN+rVV10+SOC single point with band energies, 2 runs (9 atoms, 24 k-points): 16 s (bands at 12 k-points) and 19 s (with a search for the band edges over many further k-points) on 16 vCPUs (AMD EPYC).", "Together these used 21 vCPU-minutes."]}}